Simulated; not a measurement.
{"formula": "Rb2NaTl3Br6", "space_group": "C2/m", "property": "effective masses", "method": {"name": "r²SCAN+rVV10 without spin–orbit coupling or phonons, as the bare bands' conductivity masses, averaged over each edge's carriers at 300 K", "program": "The DFT code and BoltzTraP2 26.3.1", "known_error": "Without spin–orbit coupling, masses in compounds of Tl, Pb, Bi, Po or At can be far off, and in our tests on two lead chalcogenides were about four times the measured ones or more."}, "notes": ["A carrier's mass is the harmonic mean over directions.", "The distance to the next band is the least at one k-point, among the states within 0.1 eV of the edge.", "Spin–orbit coupling on its heavy atoms can change the masses markedly.", "Coordinates of k are in the reciprocal axes of the conventional cell.", "The remaining notes are on the crystal's structure and ground state.", "Without spin–orbit coupling, the gap in r²SCAN+rVV10 of a halide of Tl or Pb is typically about 10% too narrow.", "With spin–orbit coupling a gap in r²SCAN+rVV10 is usually too narrow, so it needn't be nearer the real one than the gap without."], "values": {"electron_mass_mₑ": 0.45, "electron_masses_by_direction_mₑ": {"at 3° from a": 0.38, "along b": 0.4, "at 3° from the normal to the ab plane": 0.68}, "electron_density_of_states_mass_mₑ": 0.45, "effective_density_of_conduction_states_at_300_K_per_cm3": 7.7e+18, "conduction_bottom_at": "zone-boundary point k = (0, 0, 0.5)", "distance_to_the_next_conduction_band_eV": 0.84, "hole_mass_mₑ": 2.6, "hole_masses_by_direction_mₑ": {"at 13° from [101]": 1.4, "along b": 4.7, "at 13° from [10−1]": 4.8}, "hole_density_of_states_mass_mₑ": 3.6, "effective_density_of_valence_states_at_300_K_per_cm3": 1.7e+20, "valence_top_at": "zone-boundary point k = (0, 0, 0.5)", "distance_to_the_next_valence_band_eV": 0.0}, "structure": {"cell": {"a": 8.097, "b": 13.85, "c": 8.042, "beta": 109.27}, "sites": [["Rb", "4g", 0, 0.3364, 0], ["Na", "2a", 0, 0, 0], ["Tl", "2d", 0, 0.5, 0.5], ["Tl", "4h", 0, 0.1738, 0.5], ["Br", "4i", 0.2215, 0, 0.744], ["Br", "8j", 0.2282, 0.1515, 0.2348]], "relaxed_in": "r²SCAN+rVV10", "starting_structure": "a calculated one from the Alexandria database"}, "ground_state": {"method": "r²SCAN+rVV10", "program": "dft", "energy_above_hull_meV_per_atom": 34, "magnetic_order": "none"}, "run_times": {"this_property": ["r²SCAN+rVV10 single point with band energies, 5 runs (12 atoms, 3×3×3 k-mesh): from 7 s (bands at 39 k-points) to 25 s (bands at 320 k-points) on 16 vCPUs (Intel Xeon), summing to 85 s.", "r²SCAN+rVV10 single point with band energies (12 atoms, 3×3×3 k-mesh, bands at 5 k-points): 7 s on 4 vCPUs (Intel Xeon).", "BoltzTraP2, band interpolation and Boltzmann transport (12 atoms, 4 bands, 550 irreducible k-points): 17 s on 4 vCPUs (Intel Xeon).", "Together these used 24 vCPU-minutes."]}}